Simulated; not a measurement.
{"formula": "SrRuGe", "space_group": "P4/nmm", "property": "relaxed structure and formation energy", "method": {"name": "r²SCAN+rVV10", "program": "dft", "known_error": "On layered crystals in our tests, it missed measured formation enthalpies by 0.08 eV per atom and volumes by 1.9% on average. Its competing phases and elements may have used one too. Put on one zero, their energies agreed within 0.13 meV per atom in nine of ten, but about one magnetic run in fifty ended in another state."}, "notes": ["A learned potential took the relaxation's first steps, and DFT finished it. No distortion of lower symmetry was looked for, except any that an order of spins or orbitals brings, so the crystal may be unstable against one.", "The hull is built from a list of measured and predicted phases of these elements, in the same method. Most of those were relaxed by a learned potential and then loosely by DFT, which in a few left the potential's cell as it was.", "In our tests the cohesive energies of 22 transition metals missed by 0.4 eV per atom on average, and a compound carries its elements' errors in proportion.", "The states at the Fermi level are averaged over about 0.1 eV.", "Our list of phases has no other structure of this formula, so none was compared."], "values": {"formation_energy_eV_per_atom": -0.522, "energy_above_hull_meV_per_atom": 2, "cohesive_energy_eV_per_atom": 4.75, "band_gap_eV": 0.0, "states_at_fermi_level_per_eV_per_atom": 0.24, "unenhanced_sommerfeld_coefficient_mJ_per_K2_per_mol_of_atoms": 0.57, "density_g_per_cm3": 6.36, "volume_Å3_per_atom": 22.75, "magnetic_order": "none", "dimensions_of_bonding": 2, "is_polar": false, "nearest_neighbours_Å": {"Ru–Ge": 2.49, "Sr–Ru": 3.13}, "neighbours": {"Sr": "4 Ru at 3.13 Å and 6 Ge (4 at 3.27, 1 at 3.42 and 1 at 3.72 Å)", "Ru": "4 Ge at 2.49 Å, 4 Ru at 3.09 Å and 4 Sr at 3.13 Å", "Ge": "4 Ru at 2.49 Å and 6 Sr (4 at 3.27, 1 at 3.42 and 1 at 3.72 Å)"}, "shortest_distances_of_other_pairs_Å": {"Ge–Ge": 3.89}, "lowest_mixture_of_other_formulas": [{"formula": "SrRu2Ge2", "space_group": "I4/mmm", "share_of_atoms": 0.556, "formation_energy_eV_per_atom": -0.543, "structure_is_from": "the Materials Project"}, {"formula": "Sr2Ge", "space_group": "Pnma", "share_of_atoms": 0.333, "formation_energy_eV_per_atom": -0.665, "structure_is_from": "the Materials Project"}, {"formula": "Ru", "share_of_atoms": 0.111}], "energy_above_that_mixture_meV_per_atom": 2}, "structure": {"origin_choice": 2, "cell": {"a": 4.372, "c": 7.138}, "sites": [["Sr", "2c", 0.25, 0.25, 0.3132], ["Ru", "2a", 0.75, 0.25, 0], ["Ge", "2c", 0.25, 0.25, 0.8344]], "relaxed_in": "r²SCAN+rVV10", "before_relaxation": {"source": "a calculated one from the Open Quantum Materials Database", "space_group": "P4/nmm", "origin_choice": 2, "cell": {"a": 4.409, "c": 7.286}, "sites": [["Sr", "2c", 0.25, 0.25, 0.3115], ["Ru", "2a", 0.75, 0.25, 0], ["Ge", "2c", 0.25, 0.25, 0.8352]]}}, "notes_on_the_results": {"notes": ["The strongest bonds, judged by their lengths, form layers, and the shortest contact between those is Sr–Ge at 3.72 Å.", "The formation energy is relative to fcc Sr (ferromagnetic in r²SCAN+rVV10, unlike the real metal; the moments lower that metal by about 8 meV per Sr atom), hcp Ru and diamond Ge.", "The relaxed crystal is itself among the listed phases, one from OQMD.", "No lower state came from starting with parallel spins.", "It has no gap, as the valence and conduction bands overlap, by at least 0.32 eV."]}, "run_times": {"relaxation_and_ground_state": ["The learned potential PET-MAD, first guess at the structure, which DFT may not use (6 atoms): 10 s on 4 vCPUs (Intel Xeon).", "r²SCAN+rVV10 single point, 5 runs (6 atoms): from 5 s (64 k-points, spin-polarised) to 27 s (256 k-points, spin-polarised, light settings) on 4 vCPUs, summing to 53 s.", "r²SCAN+rVV10 relaxation (6 atoms, 294 k-points, 5 steps): 12 s on 4 vCPUs (AMD EPYC 9R45).", "r²SCAN+rVV10 single point with band energies, 4 runs (6 atoms, 384 k-points): from 7 s (bands at 5 k-points) to 24 s (bands at 513 k-points) on 4 vCPUs, summing to 58 s.", "Together these used 8.9 vCPU-minutes."]}}